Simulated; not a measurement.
{"formula": "InAs", "space_group": "F-43m", "property": "relaxed structure and ground state", "method": {"name": "optB86b-vdW", "program": "VASP 6.6.1", "in_general": "The crystal is relaxed with density functional theory in VASP, a plane-wave PAW code, using optB86b-vdW, a nonlocal van der Waals functional, with spin. DFT starts from a learned potential's guess (PET-MAD or PET-OMat) where that lies near the starting structure, and from the starting structure too where the guess goes far. A few collinear magnetic orders are tried wherever a moment survives, and the relaxation keeps the starting symmetry unless such an order lowers it. All this is at 0 K, for perfectly ordered crystals, without zero-point energy, spin–orbit coupling or a Hubbard U. VASP gives the energies, forces and stresses, and our own optimiser moves the atoms and the cell, with the stress corrected for the finite cutoff."}, "values": {"volume_Å3_per_atom": 28.8, "density_g_per_cm3": 5.47, "formation_energy_eV_per_atom": -0.202, "band_gap_eV": 0.0, "magnetic_order": "none"}, "structure": {"cell": {"a": 6.13}, "sites": [["In", "4a", 0, 0, 0], ["As", "4c", 0.25, 0.25, 0.25]], "relaxed_in": "optB86b-vdW", "starting_structure": "a measured one from the Crystallography Open Database", "before_relaxation": {"space_group": "F-43m", "cell": {"a": 6.048}, "sites": [["In", "4a", 0, 0, 0], ["As", "4c", 0.25, 0.25, 0.25]]}}, "measured": ["Measured at an unlisted temperature: a = 6.048 Å (Iandelli, Gazzetta Chimica Italiana 71, 58, 1941; COD 1537448). Cells that old were often given in kX units, and so may be 0.2% too short. The relaxed volume is 4.1% larger."], "notes_on_the_results": {"notes": ["Relaxed InAs: space group F-43m, 2 atoms in the primitive cell, 28.80 Å³ per atom, 5.47 g/cm³", "Neighbours: In has 4 As at 2.65 Å [InAs₄ tetrahedron]. As has 4 In at 2.65 Å.", "Formation energy: −0.202 eV per atom, from tetragonal In (space group I4/mmm) and grey As (space group R-3m).", "Magnetism: no moments survive from a start with parallel spins.", "Band gap (optB86b-vdW): none, or under 0.05 eV, as the valence and conduction bands touch or nearly do. The density of states at the Fermi level, averaged over about 0.1 eV, is under 0.02 per eV per atom."]}, "run_times": {"this_calculation": ["The learned potential PET-MAD, first guess at the structure, which DFT may not use (2 atoms): 10 s on 4 vCPUs (AMD EPYC).", "VASP, optB86b-vdW single point (2 atoms, 5×5×5 k-mesh, spin-polarised, light settings): 12 s on 16 vCPUs (AMD EPYC).", "The learned potential PET-OMat, finite-difference Hessian to precondition DFT's relaxation, 2 runs (2 atoms): 9 to 10 s each on 4 vCPUs (AMD EPYC).", "VASP, optB86b-vdW relaxation, 2 runs (2 atoms, 3 steps): 33 s (9×9×9 k-mesh) and 55 s (12×12×12 k-mesh) on 16 vCPUs (AMD EPYC).", "VASP, optB86b-vdW single point with band energies (2 atoms, 9×9×9 k-mesh, bands at 302 k-points): 36 s on 16 vCPUs (AMD EPYC).", "Together these used 38 vCPU-minutes."]}}